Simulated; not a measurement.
{"formula": "RbBrF6", "space_group": "R-3m", "property": "Seebeck coefficient against doping and temperature", "of": {"carriers": "holes"}, "method": {"name": "Boltzmann equation at a constant relaxation time, on HSE06's bands with spin–orbit coupling, as our own script fitted them to its levels and r²SCAN's", "program": "The DFT code and BoltzTraP2 26.3.1", "known_error": "In our only tests with gaps over 1 eV in r²SCAN, on three oxides and TiCoSb, whose gaps reach 2.2 eV, it fell short of all 14 measured coefficients, typically by a third."}, "notes": ["BoltzTraP2 interpolated the bands from 65 k-points that symmetry leaves distinct, and misses further points near the edges by about 1 meV.", "Each mass is that of one parabolic band with as many holes and the same conductivity or Seebeck coefficient.", "The values without an axis are for grains of all orientations side by side.", "While one sign of carrier conducts, the coefficient depends on how the relaxation time changes with energy, and not on its length. The second set of values has scattering in proportion to the density of states, which in doped crystals missed measurements by more, nearly always falling short, and sometimes had the wrong sign.", "Doping only moves the Fermi level in the static crystal's bands, which is crude at 10²¹ per cm³. Phonon drag and polarons are left out, and whether the crystal can be so doped or so heated isn't calculated.", "The remaining notes are on the crystal's structure and ground state.", "The gap of a halide in r²SCAN is typically 25 to 35% too narrow, by our tests."], "caution": "Some of these results are doubtful; see the notes after them.", "structure": {"cell": {"a": 7.761, "c": 7.575}, "sites": [["Rb", "3a", 0, 0, 0], ["Br", "3b", 0, 0, 0.5], ["F", "18h", 0.1127, 0.8873, 0.6469]], "relaxed_in": "r²SCAN", "starting_structure": "a calculated one from the Materials Cloud three-dimensional crystals database, as copied in the data set Massive Atomic Diversity"}, "values": {"net_doping_per_cm3": [1e+18, 1e+19, 1e+20, 1e+21], "seebeck_coefficient_microvolt_per_K": {"300 K": [760, 562, 364, 176], "600 K": [818, 620, 421, 222], "900 K": [835, 637, 438, 238]}, "seebeck_coefficient_with_scattering_by_density_of_states_microvolt_per_K": {"300 K": [700, 502, 306, 128], "600 K": [821, 623, 426, 239], "900 K": [876, 678, 480, 286]}, "seebeck_coefficient_by_axis_microvolt_per_K": {"a": {"300 K": [770, 571, 374, 186], "600 K": [829, 631, 432, 234], "900 K": [846, 647, 449, 248]}, "c": {"300 K": [752, 554, 357, 168], "600 K": [808, 610, 411, 212], "900 K": [825, 627, 428, 227]}}, "conductivity_over_relaxation_time_1e18_per_ohm_m_s": {"300 K": [0.005, 0.05, 0.5, 4.5], "600 K": [0.0035, 0.035, 0.34, 3.2], "900 K": [0.0027, 0.027, 0.27, 2.6]}, "conductivity_over_relaxation_time_by_axis_1e18_per_ohm_m_s": {"a": {"300 K": [0.0032, 0.032, 0.32, 3.0], "600 K": [0.0024, 0.024, 0.24, 2.3], "900 K": [0.002, 0.02, 0.2, 1.9]}, "c": {"300 K": [0.0086, 0.086, 0.85, 7.6], "600 K": [0.0056, 0.056, 0.55, 5.1], "900 K": [0.0041, 0.041, 0.41, 3.9]}}, "fermi_level_below_the_valence_band_top_eV": {"300 K": [-0.17, -0.11, -0.05, 0.02], "600 K": [-0.39, -0.28, -0.16, -0.03], "900 K": [-0.63, -0.45, -0.28, -0.09]}, "conductivity_mass_in_electron_masses": {"300 K": [5.6, 5.6, 5.7, 6.2], "600 K": [8.1, 8.1, 8.2, 8.7], "900 K": [10, 10, 11, 11]}, "seebeck_mass_in_electron_masses": {"300 K": [7.9, 7.9, 7.9, 7.7], "600 K": [6.2, 6.2, 6.1, 5.8], "900 K": [4.7, 4.7, 4.7, 4.4]}, "highest_power_factor_over_relaxation_time_1e10_W_per_m_K2_s": {"300 K": 14, "600 K": 16, "900 K": 14}, "doping_at_that_power_factor_per_cm3": {"300 K": 1e+21, "600 K": 1e+21, "900 K": 1e+21}, "seebeck_coefficient_at_that_power_factor_microvolt_per_K": {"300 K": 176, "600 K": 222, "900 K": 238}, "gap_of_these_bands_eV": 4.93}, "ground_state": {"method": "r²SCAN", "program": "dft", "energy_above_hull_meV_per_atom": 0, "magnetic_order": "none"}, "notes_on_the_results": {"notes": ["The holes are so heavy that they may hop rather than move in bands, which the calculation assumes.", "The bands are r²SCAN's, corrected by a fit to HSE06's own levels at 57 k-points. Near the edges the fit misses a point that is left out of it by about 1 meV, on average.", "The bands have a gap of 4.93 eV, against a gap of 4.02 eV in r²SCAN with spin–orbit coupling.", "Within 0.3 eV of their top, the valence bands have maxima at a point near k = (0, 0, 0.88) (2 valleys). Here k is in the reciprocal axes of the conventional cell. Valleys with a barrier of under 15 meV between them count as one.", "The highest power factor is sought among the dopings of 10¹⁷ to 10²¹ per cm³ that give the coefficient the carriers' own sign, and leave the Fermi level within 0.5 eV of the gap. At 300, 600 and 900 K it is still rising at one of those limits."]}, "run_times": {"this_property": ["r²SCAN+SOC single point with band energies, 2 runs (8 atoms, 108 k-points): 6 s (bands at 44 k-points) and 6 s (bands at 39 k-points) on 16 vCPUs (AMD EPYC).", "r²SCAN+SOC single point with band energies, 2 runs (8 atoms, 108 k-points): 7 s (bands at 10 k-points) and 8 s (bands at 12 k-points) on 4 vCPUs (AMD EPYC).", "Gaussian-process model of a hybrid's correction to the bands, 3 runs: 1 s each on 4 vCPUs (AMD EPYC), summing to 3 s.", "HSE06+SOC single point with band energies, 2 runs (8 atoms, 54 k-points, light settings): 65 s (bands at 25 k-points) and 70 s (bands at 20 k-points) on 16 vCPUs (AMD EPYC).", "BoltzTraP2, band interpolation and Boltzmann transport (8 atoms, 4 bands, 65 irreducible k-points): 3 s on 4 vCPUs (AMD EPYC).", "BoltzTraP2, band interpolation and search for valleys (8 atoms, 4 bands, 65 irreducible k-points): 2 s on 4 vCPUs (AMD EPYC).", "Together these used 41 vCPU-minutes."]}}